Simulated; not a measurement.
{"formula": "Li2AgGe", "space_group": "R-3m", "property": "Seebeck coefficient against doping and temperature", "of": {"carriers": "holes"}, "method": {"name": "Boltzmann equation at a constant relaxation time, on r²SCAN's bands with spin–orbit coupling", "program": "The DFT code and BoltzTraP2 26.3.1", "known_error": "In our tests on six undoped semimetals at 300 K, it had the wrong sign in four, and missed the measured coefficients by 9 to 177 μV/K. In later tests with the DFT code on ScAs and WSi₂, whose bands overlap by over 1 eV, it had the right signs, and missed their small coefficients by up to 7 μV/K. Our only test on a doped crystal whose bands overlap by over 0.1 eV in r²SCAN was Cu₃SbSe₄, which is really a semiconductor, and there it missed measured coefficients by up to 340 μV/K."}, "notes": ["Each mass is that of one parabolic band with as many holes and the same conductivity or Seebeck coefficient. Those are of the holes alone, and count the undoped crystal's own among them. The Seebeck mass is null where no such band was found.", "The values without an axis are for grains of all orientations side by side.", "While one sign of carrier conducts, the coefficient depends on how the relaxation time changes with energy, and not on its length. The second set of values has scattering in proportion to the density of states, which in doped crystals missed measurements by more, nearly always falling short, and sometimes had the wrong sign. Among undoped semimetals it had the measured sign in CoSi, NbP, NbAs, TaAs and ScAs, but on r²SCAN's bands not in Fe₂VAl.", "Doping only moves the Fermi level in the static crystal's bands, which is crude at 10²¹ per cm³. Phonon drag and polarons are left out, and whether the crystal can be so doped or so heated isn't calculated."], "caution": "Some of these results are doubtful; see the notes after them.", "values": {"seebeck_coefficient_microvolt_per_K": null}, "structure": {"cell": {"a": 4.444, "c": 42.676}, "sites": [["Li", "6c", 0, 0, 0.0927], ["Li", "6c", 0, 0, 0.1542], ["Li", "6c", 0, 0, 0.3421], ["Li", "6c", 0, 0, 0.4034], ["Ag", "6c", 0, 0, 0.2805], ["Ag", "6c", 0, 0, 0.4649], ["Ge", "6c", 0, 0, 0.0297], ["Ge", "6c", 0, 0, 0.2166]], "relaxed_in": "r²SCAN", "starting_structure": "a measured one from the Crystallography Open Database"}, "ground_state": {"method": "r²SCAN", "program": "dft", "energy_above_hull_meV_per_atom": 0, "magnetic_order": "none"}, "notes_on_the_results": {"notes": ["The interpolation misses further points by about 14 meV, which is more than our check allows. So the figures are only a guide, and aren't counted as this crystal's values.", "The undoped crystal's own electrons and holes change the coefficient by 10 μV/K or more up to 10²¹ per cm³ at 300 K, up to 10²¹ at 600 K and up to 10²¹ at 900 K, and the second set's often at heavier doping and lower temperature too. Those values hang on the overlap, and on giving electrons and holes the same relaxation time. r²SCAN can close a real gap. HSE06 gives these bands no gap.", "The bands have an overlap of 2.93 eV, against an overlap of 2.85 eV without spin–orbit coupling. A narrow gap or an overlap can change much with the method, and these results with it.", "Within 0.3 eV of their top, the valence bands have maxima at a point near k = (0.01, 0.02, 0.02) (one valley). Here k is in the reciprocal axes of the conventional cell. Valleys with a barrier of under 15 meV between them count as one.", "BoltzTraP2 interpolated the bands from 663 k-points that symmetry leaves distinct, and misses further points in and around the overlap by about 14 meV.", "If the real crystal has a gap, even HSE06 may leave it too narrow or closed, since the structure was relaxed without one, which can move the bonds that set it.", "The undoped values hang on the overlap, and the coefficient above all on the assumption that electrons and holes have the same relaxation time.", "The highest power factor is sought among the dopings of 10¹⁷ to 10²¹ per cm³ that give the coefficient the carriers' own sign, and leave the Fermi level within 0.5 eV of the overlap. At 300, 600 and 900 K it is still rising at one of those limits. At 300, 600 and 900 K its coefficient is under 100 μV/K in size, so the carriers' own conduction of heat would leave a poor thermoelectric.", "The remaining notes are on the crystal's structure and ground state.", "Only estimates put some other structures of this formula higher, so one may still be lower. They rest partly on a stored DFT result in the DFT code's r²SCAN+rVV10, shifted by a fit to the scale of the DFT code's r²SCAN, and partly on a structure that a learned potential relaxed, and DFT didn't."]}, "run_times": {"this_property": ["r²SCAN+SOC single point with band energies, 6 runs (16 atoms, 256 k-points): from 19 s (bands at 21 k-points) to 56 s (bands at 133 k-points) on 16 vCPUs, summing to 4.4 min.", "BoltzTraP2, band interpolation and Boltzmann transport (16 atoms, 17 bands, 663 irreducible k-points): 16 s on 4 vCPUs (Intel Xeon).", "BoltzTraP2, band interpolation and search for valleys (16 atoms, 17 bands, 663 irreducible k-points): 11 s on 4 vCPUs (Intel Xeon).", "Together these used 72 vCPU-minutes."]}}